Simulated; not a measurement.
{"material": "HfO2 with Ca on 3.12% of the cation sites and compensating vacancies on 1.56% of the O sites, as a (111) film at -3% biaxial strain", "wanted": "its permittivity, stiffness and piezoelectric constants", "series": ["Fluorite oxides with 1 Ca on cation sites and 1 anion vacancy, in a cell of 32 formula units, as a (111) film at -3% strain: the host changes", "HfO2 with 1 X on cation sites and 1 anion vacancy, in a cell of 32 formula units, as a (111) film at -3% strain: the element X changes", "HfO2 with 1 Ca on cation sites and 1 anion vacancy, in a cell of 32 formula units, as a (111) film: the strain changes"], "method": "Plane-wave PAW DFT in our DFT code, at 0 K, in a neutral periodic cell of 32 formula units, Hf31CaO63, with a smooth cutoff centred at 570 eV (510 in HSE06). Structures were searched with the learned potential PET-MAD, and relaxed on the forces of r²SCAN+rVV10. The cations are in one fixed quasi-random arrangement. Vacancies and guest anions are on the lowest sites that a search of each stress-free phase found. The search for the tetragonal phase leans against forms in which Hf and Zr lose their eighth bond, so such a form can lie lower. The film is a bulk cell with no surfaces, whose plane is held at this strain from the same composition's stress-free polar phase (positive is tensile). It can stretch and shear out of that plane. The other phases are clamped to that plane, each in the lowest of the orientations that fit it best. One that wasn't found may last in an orientation that fits less well. Values in r²SCAN, PBEsol and LDA are each relaxed again in that functional, on its own lattice. Gaps are between the last filled and the first empty level on four k-points that include Γ, after a search for lower electronic states, and HSE06's are on the r²SCAN+rVV10 structures. Optical permittivities and Born charges are by perturbation theory, on k-points that our DFT code refines. The ions' harmonic response, the stiffness and the Berry phases are by finite differences on the k-point (¼, ¼, ¼).", "definitions": "Permittivities are relative and at fixed strain, stiffnesses are at fixed field, and piezoelectric constants are the proper ones. All are those of one domain, with no part from moving walls, hopping defects or a change of phase. Axes 1, 2 and 3 are x, y and z, which lie along or near each cell's a, b and c. In the polar phase a is the long axis, and c points along the polarisation as counted from the fluorite structure. The tetragonal phase has a cell like the fluorite's, and its fourfold axis is that of its largest shift, which is usually a. d33f is along the normal of the film, with the plane across it clamped. A mean is a third of the trace. Stiffnesses are the slopes of the stress in the strained state, and C13 is that of σ3. The effective polar frequency is that at which one vibration with all the Born charges' strength would give the ions' part of the permittivity. The shifts are means along axis 3, for a field or a strain along it, and linearity is tested only there. Coordinations are Hoppe's effective ones.", "known_errors": ["Mean errors of r²SCAN+rVV10 against measurements at room temperature, with marks that were set beforehand: monoclinic and polar fluorites' static permittivity, 17% on 4 values (mark 25%); bulk yttria-stabilised zirconia's static permittivity, 21% on 4 values (mark 20%) and 44% on 1 change with doping, which misses; doped tetragonal and cubic films' static permittivity, 41% on 6 values (mark 25%), which misses; yttria-stabilised zirconia's optical permittivity, 9% on 1 value (mark 10%).", "For HfO2 and its alloys alone, the sizes were off by these amounts: static permittivity −31 to +145% (8 values).", "For ZrO2 and its alloys alone, the sizes were off by these amounts: static permittivity −11 to +27% (6 values); optical permittivity +9% (1 value).", "Laboratories differ by up to about half on these permittivities. Stiffnesses, piezoelectric constants, strained films and uncompensated vacancies weren't checked against measurements.", "Against denser k-meshes, in one or two doped cells, the semilocal permittivities, stiffnesses and e33 moved by 0.2% at most, and the shears' e by under 2%, but the one k-point splits tetragonal HfO2's two equal principal values by up to 6%.", "In 16 polar cells VASP, along our DFT code's patterns of shifts, differed on average by 2.9% in the ions' part of ε33, 3.7% in e33 and 0.6% in C33.", "In 3 doped hafnias, the standard deviation between two or three quasi-random arrangements was 0 to 2% in the monoclinic phase's mean static permittivity, 1 to 5% in the polar one's, 18 to 39% in the tetragonal one's and 7 to 43% in e33.", "In 5 doped zirconias, the standard deviation between two or three quasi-random arrangements was 0 to 1% in the monoclinic phase's mean static permittivity, 1 to 10% in the polar one's, 2 to 7% in the tetragonal one's and 3 to 32% in e33."], "doubts": ["Some of these results are doubtful; see the notes after them."], "phases": {"polar orthorhombic (Pca2₁)": {"mean_static_permittivity": {"r²SCAN+rVV10": 20.1, "r²SCAN": 20.7, "PBEsol": 21.4, "LDA": 20.5}, "static_permittivity_normal_to_the_film": {"r²SCAN+rVV10": 22.3, "r²SCAN": 23.2, "PBEsol": 23.8, "LDA": 22.4}, "static_permittivity_11_22_33": {"r²SCAN+rVV10": [17.5, 20.5, 22.2], "r²SCAN": [18.0, 21.3, 22.7], "PBEsol": [18.7, 22.3, 23.3], "LDA": [17.8, 21.3, 22.3]}, "mean_optical_permittivity": {"r²SCAN+rVV10": 4.69, "r²SCAN": 4.67, "PBEsol": 5.09, "LDA": 5.12}, "e33_C_per_m2": {"r²SCAN+rVV10": -2.07, "r²SCAN": -1.79, "PBEsol": -1.96, "LDA": -2.26}, "e31_C_per_m2": {"r²SCAN+rVV10": -0.97, "r²SCAN": -1.09, "PBEsol": -0.92, "LDA": -0.75}, "e32_C_per_m2": {"r²SCAN+rVV10": -1.73, "r²SCAN": -1.67, "PBEsol": -1.66, "LDA": -1.7}, "e15_C_per_m2": {"r²SCAN+rVV10": -0.08, "r²SCAN": -0.12, "PBEsol": -0.07, "LDA": -0.01}, "e24_C_per_m2": {"r²SCAN+rVV10": 0.66, "r²SCAN": 0.68, "PBEsol": 0.72, "LDA": 0.73}, "d33f_pm_per_V": {"r²SCAN+rVV10": -4.0, "r²SCAN": -4.46, "PBEsol": -4.19, "LDA": -3.69}, "C11_C22_C33_GPa": {"r²SCAN+rVV10": [455, 419, 395], "r²SCAN": [439, 421, 407], "PBEsol": [431, 401, 382], "LDA": [462, 419, 387]}, "C23_C13_C12_GPa": {"r²SCAN+rVV10": [141, 151, 192], "r²SCAN": [143, 145, 183], "PBEsol": [139, 148, 185], "LDA": [145, 164, 204]}, "C44_C55_C66_GPa": {"r²SCAN+rVV10": [96, 99, 137], "r²SCAN": [94, 92, 132], "PBEsol": [88, 90, 128], "LDA": [93, 98, 137]}, "gap_eV": {"r²SCAN+rVV10": 4.12, "r²SCAN": 4.2, "PBEsol": 3.71, "LDA": 3.65, "HSE06": 5.3}, "lattice_constants_A": {"r²SCAN+rVV10": [5.168, 4.972, 5.017], "r²SCAN": [5.182, 4.986, 5.035], "PBEsol": [5.165, 4.974, 5.018], "LDA": [5.12, 4.933, 4.972]}, "what_explains_them_in_r²SCAN+rVV10": {"angles_deg": [87.6, 87.8, 87.9], "volume_per_cation_site_A3": 32.16, "density_g_per_cm3": 10.621, "by_element": {"Ca": {"coordination": 5.9, "bond_A": 2.268, "bader_charge_e": 1.57, "mean_born_charge_e": 2.58, "shift_against_O_pm_per_MV_per_cm": 0.76, "shift_against_O_pm_per_percent_of_strain": -1.94}, "Hf": {"coordination": 6.7, "bond_A": 2.106, "bader_charge_e": 2.72, "mean_born_charge_e": 5.17, "shift_against_O_pm_per_MV_per_cm": 0.72, "shift_against_O_pm_per_percent_of_strain": -1.36}, "O": {"coordination": 3.4, "bond_A": 2.108, "bader_charge_e": -1.36, "mean_born_charge_e": -2.59}}, "mean_stress_in_the_plane_GPa": -13.2, "anions'_mean_polar_shift_A": 0.29, "vacancies'_and_guest_anions'_sites": [{"what": "anion vacancy", "bonded_sites": ["Ca", "Hf", "Hf"], "nearest_dopant_A": 2.1}], "effective_polar_frequency_per_cm": 321, "ions'_part_of_the_permittivity_33": {"linear": 17.6, "between fields of ±1 MV/cm": 17.6}, "with_the_ions_clamped": {"e33_C_per_m2": 0.58, "C33_GPa": 480}, "ions'_part_of_e33_C_per_m2": {"linear": -2.65, "between strains of ±0.5%": -2.66}}}, "tetragonal (P4₂/nmc)": {"orientation": "It has its fourfold axis at about 55° to the film's normal.", "mean_static_permittivity": {"r²SCAN+rVV10": 22.9, "r²SCAN": 23.8, "PBEsol": 24.9, "LDA": 23.2}, "static_permittivity_normal_to_the_film": {"r²SCAN+rVV10": 23.3, "r²SCAN": 24.5, "PBEsol": 26.5, "LDA": 24.3}, "static_permittivity's_principal_values": {"r²SCAN+rVV10": [16.2, 25.2, 27.2], "r²SCAN": [16.4, 26.3, 28.6], "PBEsol": [17.1, 26.6, 31.1], "LDA": [16.7, 24.7, 28.3]}, "mean_optical_permittivity": {"r²SCAN+rVV10": 4.56, "r²SCAN": 4.53, "PBEsol": 4.92, "LDA": 4.96}, "gap_eV": {"r²SCAN+rVV10": 4.4, "r²SCAN": 4.44, "PBEsol": 3.92, "LDA": 3.91, "HSE06": 5.55}, "lattice_constants_A": {"r²SCAN+rVV10": [5.246, 5.11, 5.107], "r²SCAN": [5.268, 5.124, 5.122], "PBEsol": [5.245, 5.114, 5.111], "LDA": [5.187, 5.069, 5.066]}, "share_of_Hf_and_Zr_with_eight_bonds_of_those_that_vacancies_allow": {"r²SCAN+rVV10": 0.07, "r²SCAN": 0.07, "PBEsol": 0.07, "LDA": 0.07}, "what_explains_them_in_r²SCAN+rVV10": {"angles_deg": [85.2, 86.0, 85.6], "volume_per_cation_site_A3": 33.94, "density_g_per_cm3": 10.063, "by_element": {"Ca": {"coordination": 6.4, "bond_A": 2.317, "bader_charge_e": 1.58, "mean_born_charge_e": 2.56, "shift_against_O_pm_per_MV_per_cm": 0.88}, "Hf": {"coordination": 6.4, "bond_A": 2.121, "bader_charge_e": 2.72, "mean_born_charge_e": 5.04, "shift_against_O_pm_per_MV_per_cm": 0.93}, "O": {"coordination": 3.3, "bond_A": 2.126, "bader_charge_e": -1.36, "mean_born_charge_e": -2.52}}, "mean_stress_in_the_plane_GPa": 1.4, "anions'_mean_tetragonal_shift_along_a_b_c_A": [0.33, 0.01, 0.01], "vacancies'_and_guest_anions'_sites": [{"what": "anion vacancy", "bonded_sites": ["Ca", "Hf", "Hf"], "nearest_dopant_A": 2.0}], "effective_polar_frequency_per_cm": 278, "ions'_part_of_the_permittivity_33": {"linear": 21.8, "between fields of ±1 MV/cm": 21.9}}}, "monoclinic (P2₁/c)": {"not_found": "It distorted past our own limits for counting it as that phase. It ended 0.28 Å rms from the pure monoclinic phase, with 1 atom over 0.7 Å from its sites, and 48% of the way to the tetragonal phase."}}, "changes": {"from": "HfO2 with Ca on 3.12% of the cation sites and compensating vacancies on 1.56% of the O sites, as a (111) film at 0% biaxial strain", "the polar phase's static permittivity normal to the film": {"r²SCAN+rVV10": 1.1, "r²SCAN": 1.3, "PBEsol": 1.2, "LDA": 1.0, "methods_agree_on_the_sign": "yes"}, "the polar phase's e33, in C/m²": {"r²SCAN+rVV10": -0.77, "r²SCAN": -0.62, "PBEsol": -0.74, "LDA": -0.9, "methods_agree_on_the_sign": "yes"}, "the polar phase's d33 with its plane clamped, in pm/V": {"r²SCAN+rVV10": -2.12, "r²SCAN": -2.32, "PBEsol": -2.36, "LDA": -2.22, "methods_agree_on_the_sign": "yes"}, "the tetragonal phase's static permittivity normal to the film, with its fourfold axis at about 55° to the film's normal": {"r²SCAN+rVV10": -11.4, "r²SCAN": -10.2, "PBEsol": -9.8, "LDA": -12.1, "methods_agree_on_the_sign": "yes", "note": "In at least one method the other case's tetragonal cell is far from its pure phase."}}, "r²SCAN+rVV10_structure_of_the_polar_phase": {"cell_A": [[10.332, 0.199, 0.208], [0.175, 9.94, 0.208], [0.175, 0.199, 10.03]], "fractional_positions": {"Ca": "0.9888 0.9956 0.9895", "Hf": "0.9824 0.9926 0.5009; 0.0143 0.7573 0.7533; 0.0145 0.7595 0.2504; 0.9869 0.4873 0.9975; 0.9828 0.4961 0.5026; 0.0144 0.2548 0.7461; 0.0134 0.2662 0.2706; 0.7652 0.9859 0.7467; 0.7680 0.9880 0.2457; 0.7354 0.7613 0.0029; 0.7327 0.7614 0.5000; 0.7657 0.4872 0.7510; 0.7654 0.4901 0.2471; 0.7313 0.2553 0.0001; 0.7287 0.2582 0.4995; 0.4814 0.9911 0.0011; 0.4815 0.9912 0.5007; 0.5169 0.7583 0.7527; 0.5172 0.7601 0.2535; 0.4900 0.4975 0.9979; 0.4849 0.4946 0.4979; 0.5182 0.2573 0.7498; 0.5168 0.2569 0.2511; 0.2611 0.9852 0.7547; 0.2625 0.9854 0.2526; 0.2305 0.7589 0.0015; 0.2304 0.7604 0.5016; 0.2651 0.4906 0.7457; 0.2663 0.4916 0.2465; 0.2509 0.2642 0.9914; 0.2362 0.2601 0.4974", "O": "0.8660 0.8474 0.8714; 0.8791 0.8475 0.6225; 0.8710 0.8558 0.3773; 0.8714 0.8372 0.1296; 0.9346 0.5792 0.8136; 0.8125 0.5876 0.5689; 0.9326 0.5850 0.3162; 0.8143 0.5796 0.0619; 0.8723 0.3448 0.8769; 0.8788 0.3511 0.6246; 0.8671 0.3562 0.3804; 0.8899 0.3436 0.1266; 0.9311 0.0816 0.7811; 0.8074 0.0817 0.5550; 0.9399 0.0858 0.3051; 0.8128 0.0906 0.0708; 0.6156 0.8951 0.8753; 0.6286 0.8953 0.6249; 0.6175 0.8952 0.3740; 0.6283 0.8987 0.1255; 0.6833 0.6584 0.8197; 0.5616 0.6629 0.5649; 0.6853 0.6597 0.3189; 0.5647 0.6620 0.0700; 0.6186 0.3934 0.8720; 0.6305 0.3963 0.6239; 0.6170 0.3946 0.3719; 0.6351 0.3939 0.1240; 0.6828 0.1581 0.8185; 0.5603 0.1597 0.5680; 0.6850 0.1614 0.3177; 0.5571 0.1615 0.0652; 0.3708 0.8531 0.8789; 0.3774 0.8512 0.6281; 0.3698 0.8524 0.3793; 0.3814 0.8516 0.1269; 0.4330 0.5872 0.8129; 0.3138 0.5869 0.5648; 0.4324 0.5860 0.3115; 0.3146 0.5835 0.0637; 0.3749 0.3580 0.8710; 0.3822 0.3508 0.6215; 0.3694 0.3546 0.3720; 0.3867 0.3542 0.1211; 0.4218 0.0936 0.8218; 0.3108 0.0885 0.5741; 0.4309 0.0866 0.3176; 0.3014 0.0862 0.0710; 0.1237 0.8805 0.8684; 0.1280 0.8977 0.6246; 0.1166 0.8943 0.3761; 0.1349 0.8892 0.1298; 0.1817 0.6530 0.8218; 0.0636 0.6601 0.5694; 0.1856 0.6608 0.3208; 0.0671 0.6485 0.0741; 0.1233 0.3895 0.8730; 0.1328 0.3924 0.6247; 0.1192 0.4009 0.3746; 0.1323 0.3668 0.1231; 0.1653 0.1464 0.8477; 0.0610 0.1677 0.5544; 0.1846 0.1617 0.3161"}}, "notes_on_the_results": {"doubts": ["In every method the tetragonal cell has distorted with the cell's own period, and only 7% of the Hf and Zr that could have eight bonds keep them. That can halve its permittivity."]}, "run_times": ["one phase's search with PET-MAD, and its r²SCAN+rVV10 relaxations in our DFT code, 6 runs (95 atoms): 601 to 2,834 s each on 4 vCPUs (AMD EPYC).", "one phase's r²SCAN+rVV10 relaxations in our DFT code as a clamped film, with starts and steps from PET-MAD, 3 runs (95 atoms): 170 to 420 s each on 8 vCPUs (AMD EPYC).", "r²SCAN+rVV10 relaxations and responses to fields and strains, for 2 phases, in our DFT code (95 atoms): 3,184 s on 16 vCPUs (AMD EPYC).", "the phases relaxed again in r²SCAN, in our DFT code, with steps from PET-MAD (95 atoms): 151 s on 8 vCPUs (AMD EPYC).", "r²SCAN relaxations and responses to fields and strains, for 2 phases, in our DFT code (95 atoms): 1,783 s on 16 vCPUs (AMD EPYC).", "the phases relaxed again in PBEsol, in our DFT code, with steps from PET-MAD (95 atoms): 107 s on 8 vCPUs (AMD EPYC).", "PBEsol relaxations and responses to fields and strains, for 2 phases, in our DFT code (95 atoms): 789 s on 16 vCPUs (AMD EPYC).", "the phases relaxed again in LDA, in our DFT code, with steps from PET-MAD (95 atoms): 100 s on 8 vCPUs (AMD EPYC).", "LDA relaxations and responses to fields and strains, for 2 phases, in our DFT code (95 atoms): 1,209 s on 16 vCPUs (AMD EPYC).", "HSE06 single points in our DFT code, with a search for lower electronic states (95 atoms): 742 s on 16 vCPUs (Intel Xeon)."]}